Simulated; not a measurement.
{"formula": "SrAsO3", "space_group": "P1", "property": "band gap under pressure", "method": {"name": "r²SCAN, from cells of slightly less and more volume with the shape and atoms relaxed, at 0 K", "program": "dft", "known_error": "In our tests of r²SCAN on nine mostly stiff crystals without moments, the gap's dE/d ln V was on average 1.0 eV from the measured one and its dE/dP 7 meV per GPa, though a soft crystal's error per GPa can be many times that."}, "notes": ["The remaining notes are on the crystal's structure and ground state.", "The gap in r²SCAN is typically 20 to 30% too narrow, by our tests."], "caution": "Some of these results are doubtful; see the notes after them.", "structure": {"cell": {"a": 4.743, "b": 5.634, "c": 6.887, "alpha": 106.59, "beta": 106.83, "gamma": 90.72}, "sites": [["Sr", "1a", 0, 0, 0], ["Sr", "1a", -0.1664, 0.3217, 0.5429], ["As", "1a", 0.3063, 0.8351, 0.5281], ["As", "1a", 0.469, 0.4865, 0.0975], ["O", "1a", 0.0909, 0.9819, 0.369], ["O", "1a", 0.142, 0.7362, 0.6798], ["O", "1a", 0.107, 0.4039, 0.9397], ["O", "1a", 0.3961, 0.5596, 0.3771], ["O", "1a", 0.6155, 0.0241, 0.6734], ["O", "1a", 0.5835, 0.2078, 0.1355]], "relaxed_in": "r²SCAN", "starting_structure": "a calculated one from the Open Quantum Materials Database"}, "values": {"gap_slope_with_pressure_meV_per_GPa": 1.2, "gap_slope_with_log_volume_eV": -0.07, "least_direct_gap_slope_with_log_volume_eV": -1.01, "hydrostatic_bulk_modulus_GPa": 53.1}, "ground_state": {"method": "r²SCAN", "program": "dft", "energy_above_hull_meV_per_atom": 68, "band_gap_eV": 3.89, "magnetic_order": "none"}, "notes_on_the_results": {"notes": ["With 2% less and more volume (steps of 0.02 in ln V), and the shape and atoms relaxed, the pressure changes by +1.12 and −1.00 GPa, which is a bulk modulus of 53.1 GPa. Each 1% of volume changes a by 0.49%, b by 0.40% and c by 0.11%, and the angles too.", "The r²SCAN gap changes by 0 meV when squeezed and by −3 meV when stretched, so dE/d ln V is −0.07 eV and dE/dP is 1.2 meV per GPa. The two sides differ, so that slope is rough.", "The least direct gap changes by +19 meV when squeezed and by −22 meV when stretched, so its dE/d ln V is −1.01 eV and its dE/dP is 19.0 meV per GPa.", "A slope of under 1 eV in the volume is within the method's error, so even its sign is unsure.", "The remaining notes are on the crystal's structure and ground state.", "The crystal's relaxation moved far from the starting structure."]}, "run_times": {"this_property": ["r²SCAN relaxation in a fixed cell, 9 runs (10 atoms, 240 k-points): from 24 s (5 steps) to 47 s (8 steps) on 16 vCPUs (AMD EPYC), summing to 5.2 min.", "r²SCAN single point with band energies, 2 runs (10 atoms, bands at 109 k-points): 10 s (48 k-points) and 13 s (60 k-points) on 16 vCPUs (AMD EPYC).", "r²SCAN single point with band energies (10 atoms, 60 k-points, bands at 95 k-points): 24 s on 4 vCPUs (AMD EPYC).", "Together these used 91 vCPU-minutes."]}}